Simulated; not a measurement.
{"formula": "Mg3Ag2Zn", "space_group": "P4/mmm", "property": "Bader charges", "method": {"name": "r²SCAN, with Bader's analysis of the density", "program": "our DFT code", "known_error": "In our tests on over 100 crystals, our DFT code's and VASP's mean charges of an element differed by 0.01 e in the median, and by about 0.3 e at most, in perchlorates, where our DFT code's match a calculation with all the electrons."}, "notes": ["A Bader charge is not an oxidation state: in a salt it's usually smaller, and in an alloy it also counts how the atoms share the space.", "Our own script averages the atoms' charges, and gives any maximum of the density on a bond between two like atoms of a non-metal or metalloid to those atoms.", "Electrons between the atoms, as in an electride, count as an atom's unless the density has a maximum there."], "structure": {"cell": {"a": 3.307, "c": 9.761}, "sites": [["Mg", "1a", 0, 0, 0], ["Mg", "2g", 0, 0, 0.3348], ["Ag", "2h", 0.5, 0.5, 0.1686], ["Zn", "1d", 0.5, 0.5, 0.5]], "relaxed_in": "r²SCAN", "starting_structure": "a calculated one from the Alexandria database"}, "values": {"mean_charges_e": {"Mg": 1.55, "Ag": -1.59, "Zn": -1.47}, "mean_basin_volumes_Å3": {"Mg": 6.3, "Ag": 29.9, "Zn": 28.1}}, "ground_state": {"method": "r²SCAN", "program": "our DFT code", "energy_above_hull_meV_per_atom": 20, "magnetic_order": "none"}, "run_times": {"this_property": ["Our DFT code, r²SCAN single point with Bader charges (6 atoms, 864 k-points): 15 s on 4 vCPUs (AMD EPYC)."]}}